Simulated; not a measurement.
{"formula": "Cu3CrSe4", "space_group": "P-43m", "property": "relaxed structure and formation energy", "method": {"name": "r²SCAN", "program": "dft", "known_error": "On magnetic metals in our tests, it missed measured formation enthalpies by 0.08 eV per atom and volumes by 2% on average. Its competing phases and elements may have used any of our builds. Put on one zero, their energies agreed within 0.13 meV per atom in nine of ten, but about one magnetic run in fifty ended in another state."}, "notes": ["A learned potential took the relaxation's first steps, and DFT finished it. No distortion of lower symmetry was looked for, except any that an order of spins or orbitals brings, so the crystal may be unstable against one.", "The hull is built from a list of measured and predicted phases of these elements, in the same method. Most of those were relaxed by a learned potential and then loosely by DFT, which in a few left the potential's cell as it was.", "In our tests the cohesive energies of 22 transition metals missed by 0.4 eV per atom on average, and a compound carries its elements' errors in proportion.", "The states at the Fermi level are averaged over about 0.1 eV.", "The formation energy is relative to fcc Cu, antiferromagnetic bcc Cr and trigonal Se.", "Our list of phases has no other structure of this formula, so none was compared.", "Without a U, r²SCAN can turn an insulating sulfide or selenide with moments into a metal, as r²SCAN did GaV₄S₈ in our tests, though most such metals had no gap in HSE06 either.", "r²SCAN can give a metal moments that are too large, or that the real one lacks, and can choose the wrong order."], "structure": {"cell": {"a": 5.595}, "sites": [["Cu", "3c", 0, 0.5, 0.5], ["Cr", "1b", 0.5, 0.5, 0.5], ["Se", "4e", 0.2587, 0.2587, 0.2587]], "relaxed_in": "r²SCAN", "before_relaxation": {"source": "a calculated one, made by putting other elements into a structure from the Materials Project or the Crystallography Open Database and relaxing it with the learned potential PET-OMat", "space_group": "P-43m", "cell": {"a": 5.624}, "sites": [["Cu", "3c", 0, 0.5, 0.5], ["Cr", "1b", 0.5, 0.5, 0.5], ["Se", "4e", 0.2588, 0.2588, 0.2588]]}}, "values": {"formation_energy_eV_per_atom": -0.376, "energy_above_hull_meV_per_atom": 45, "cohesive_energy_eV_per_atom": 3.54, "band_gap_eV": 0.0, "states_at_fermi_level_per_eV_per_atom": 0.29, "unenhanced_sommerfeld_coefficient_mJ_per_K2_per_mol_of_atoms": 0.69, "density_g_per_cm3": 5.29, "volume_Å3_per_atom": 21.9, "magnetic_order": "ferromagnetic", "kind_of_order_is_decided_in_this_method": true, "net_moment_μB_per_formula_unit": 1.0, "dimensions_of_bonding": 3, "is_polar": false, "nearest_neighbours_Å": {"Cr–Se": 2.34, "Cu–Se": 2.4}, "neighbours": {"Cu": "4 Se at 2.40 Å and 2 Cr at 2.80 Å [CuSe₄ tetrahedron]", "Cr": "4 Se at 2.34 Å and 6 Cu at 2.80 Å [CrSe₄ tetrahedron]", "Se": "1 Cr at 2.34 Å and 3 Cu at 2.40 Å"}, "shortest_distances_of_other_pairs_Å": {"Cu–Cu": 3.96}, "lowest_mixture_of_other_formulas": [{"formula": "CuCr2Se4", "space_group": "Fd-3m", "share_of_atoms": 0.438, "formation_energy_eV_per_atom": -0.709, "structure_is_from": "the Materials Project"}, {"formula": "Cu3Se2", "space_group": "P-42_1m", "share_of_atoms": 0.312, "formation_energy_eV_per_atom": -0.191, "structure_is_from": "the Materials Project"}, {"formula": "CuSe", "space_group": "P-3m1", "share_of_atoms": 0.25, "formation_energy_eV_per_atom": -0.203, "structure_is_from": "our own calculations"}], "energy_above_that_mixture_meV_per_atom": 45}, "notes_on_the_results": {"notes": ["Through its 4 Se, Cu shares edges with 2 Cr, and corners with 8 Cu (Cu–Se–Cu 111°). Through its 4 Se, Cr shares edges with 6 Cu.", "The relaxed crystal is itself among the listed phases, one built by analogy with a form of Cu₃VSe₄.", "Its electrons could fill whole bands, but these overlap the next by at least 1.17 eV."]}, "run_times": {"relaxation_and_ground_state": ["r²SCAN single point, 15 runs: from 7 s (8 atoms, 256 k-points, light settings) to 59 s (16 atoms, 128 k-points, spin-polarised, light settings) on 4 vCPUs (AMD EPYC), summing to 6.5 min.", "r²SCAN single point, 4 runs (spin-polarised): from 16 s (16 atoms, 128 k-points, light settings) to 2.0 min (32 atoms, 256 k-points) on 16 vCPUs (AMD EPYC), summing to 3.9 min.", "r²SCAN relaxation, 5 runs (spin-polarised): from 12 s (8 atoms, 256 k-points, 5 steps) to 2.2 min (32 atoms, 64 k-points, 4 steps) on 16 vCPUs (AMD EPYC), summing to 4.0 min.", "r²SCAN single point with band energies (8 atoms, 1,024 k-points, bands at 68 k-points, spin-polarised): 19 s on 16 vCPUs (AMD EPYC).", "r²SCAN single point with band energies (8 atoms, 1,024 k-points, bands at 13 k-points, spin-polarised): 41 s on 4 vCPUs (AMD EPYC).", "Together these used 2.7 vCPU-hours."]}}